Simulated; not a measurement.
{"formula": "DyFeC2", "space_group": "Amm2", "property": "magnetic moments under pressure", "method": {"name": "r²SCAN, from cells of slightly less and more volume with the shape and atoms relaxed, at 0 K", "program": "our DFT code", "known_error": "In our tests of r²SCAN on three strongly magnetic metals, the net moment's fall with pressure was within 12% of the measured one in two of them, but three times too small in YFe₂, and in 29 crystals whose d ln m/d ln V was 1 or more, another meta-GGA found no magnetic order in half, and typically differed by a factor of two in the rest; none of those tests used our PAW files with 4f in the core."}, "notes": ["The remaining notes are on the crystal's structure and ground state.", "Dy is calculated as trivalent, with its 4f electrons held in the core, so their moment and levels are left out. Its PAW file is pslibrary's, regenerated with an added f projector that was set by agreement with VASP.", "r²SCAN puts the magnetic metals Cr, Fe and Co too low in energy beside many of their compounds, so one that has been made can seem unstable, most of all where that element is among its competing phases.", "r²SCAN can give a metal moments that are too large, or that the real one lacks, and can choose the wrong order."], "caution": "The crystal's structure or ground state is in some doubt; see the notes after the results.", "structure": {"cell": {"a": 3.71, "b": 4.517, "c": 5.89}, "sites": [["Dy", "2a", 0, 0, 0], ["Fe", "2b", 0.5, 0, 0.406], ["C", "4e", 0.5, 0.1562, 0.7165]], "relaxed_in": "r²SCAN", "starting_structure": "a calculated one from the Materials Project"}, "values": {"log_moment_slope_with_log_volume": 1.7, "hydrostatic_bulk_modulus_GPa": 145}, "ground_state": {"method": "r²SCAN", "program": "our DFT code", "energy_above_hull_meV_per_atom": 20, "magnetic_order_without_4f_moments": "antiferromagnetic"}, "notes_on_the_results": {"notes": ["With 2% less and more volume (steps of 0.02 in ln V), and the shape and atoms relaxed, in the same magnetic order, the pressure changes by +3.01 and −2.77 GPa, which is a bulk modulus of 145 GPa. Each 1% of volume changes a by 0.56%, b by 0.22% and c by 0.22%.", "The integral of the spin density's size, which is 0.58 μB per atom, changes by −3.50% when squeezed and by +3.29% when stretched, so d ln m/d ln V is 1.70.", "The remaining notes are on the crystal's structure and ground state.", "In its magnetic order, a distortion strains the crystal by up to 1.0% and shifts atoms by up to 0.02 Å, which is averaged out in the structure that is given."]}, "run_times": {"this_property": ["Our DFT code, r²SCAN relaxation in a fixed cell, 7 runs (8 atoms, 1,008 k-points, spin-polarised): from 31 s (1 step) to 1.9 min (5 steps) on 16 vCPUs (AMD EPYC), summing to 7.9 min."]}}